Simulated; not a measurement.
{"formula": "NiNCl2", "space_group": "C2/m", "property": "relaxed structure and formation energy", "method": {"name": "r²SCAN+U+rVV10 (U = 2.4 eV on Ni)", "program": "dft", "known_error": "On oxides and halides with a U in our tests, it missed measured formation enthalpies by 0.03 eV per atom and volumes by 2% on average. Its competing phases and elements may have used any of our builds. Put on one zero, their energies agreed within 0.13 meV per atom in nine of ten, but about one magnetic run in fifty ended in another state."}, "notes": ["A learned potential took the relaxation's first steps, and DFT finished it. No distortion of lower symmetry was looked for, except any that an order of spins or orbitals brings, so the crystal may be unstable against one.", "The hull is built from a list of measured and predicted phases of these elements, in the same method. Most of those were relaxed by a learned potential and then loosely by DFT, which in a few left the potential's cell as it was.", "The energies of the metals with a U, and of O₂, F₂ and Cl₂, each have a shift that is fitted to measured formation enthalpies.", "A label such as Cl1 counts that element's sites, in the structure's order.", "The formation energy is relative to Ni's fitted energy, N₂ molecules and Cl₂'s fitted energy.", "Our list of phases has no other structure of this formula, so none was compared.", "In our tests on five chlorides and bromides, the gap in r²SCAN with a U was up to 1.5 eV too narrow.", "r²SCAN+U+rVV10 can choose the wrong magnetic order, or give one to a crystal that really has none."], "caution": "Some of these results are doubtful; see the notes after them.", "values": {"formation_energy_eV_per_atom": -0.772, "energy_above_hull_meV_per_atom": 8, "band_gap_eV": 3.18, "gap_is_direct": false, "least_direct_gap_eV": 3.98, "density_g_per_cm3": 2.62, "volume_Å3_per_atom": 22.77, "magnetic_order": "ferromagnetic", "kind_of_order_is_decided_in_this_method": false, "net_moment_μB_per_formula_unit": 2.0, "dimensions_of_bonding": 2, "is_polar": false, "nearest_neighbours_Å": {"N–N": 1.09, "Ni–Cl": 2.4}, "neighbours": {"Ni": "6 Cl at 2.40 Å [NiCl₆ octahedron]", "N": "1 N at 1.09 Å", "Cl1": "3 Ni at 2.40 Å", "Cl2": "3 Ni at 2.40 Å"}, "shortest_distances_of_other_pairs_Å": {"Ni–Ni": 3.45}, "lowest_mixture_of_other_formulas": [{"formula": "NiCl2", "space_group": "R-3m", "share_of_atoms": 0.75, "formation_energy_eV_per_atom": -1.039, "structure_is_from": "the Materials Project"}, {"formula": "N2", "share_of_atoms": 0.25}], "energy_above_that_mixture_meV_per_atom": 8}, "structure": {"cell": {"a": 17.539, "b": 3.471, "c": 5.989, "beta": 87.88}, "sites": [["Ni", "4i", 0.2503, 0, 0.2491], ["N", "4i", 0.0014, 0, 0.4086], ["Cl", "4i", 0.1736, 0, 0.9252], ["Cl", "4i", 0.3256, 0, 0.5758]], "relaxed_in": "r²SCAN+U+rVV10 (U = 2.4 eV on Ni)", "before_relaxation": {"source": "a calculated one from the Alexandria database", "space_group": "C2/m", "cell": {"a": 18.604, "b": 3.484, "c": 6.011, "beta": 96.1}, "sites": [["Ni", "4i", 0.2501, 0, 0.2498], ["N", "4i", 0.0047, 0, 0.4101], ["Cl", "4i", 0.1795, 0, 0.8935], ["Cl", "4i", 0.3203, 0, 0.6071]]}}, "notes_on_the_results": {"notes": ["Through its 6 Cl, Ni shares edges with 6 Ni. That count leaves out N.", "The strongest bonds, judged by their lengths, form layers and separate N₂ groups, and the shortest contact between those is N–N at 3.47 Å. That joins two of one kind of part, and not parts of different kinds.", "The magnetic order is undecided, since the lowest states are too close to rank with confidence.", "Occupations of the d shells' natural orbitals, out of 1 for each spin, with U = 2.4 eV on Ni: Ni, majority 1.00 × 5 and minority 1.00 × 3, 0.18 × 2.", "The band gap runs from the top of the valence bands at Γ in the majority spin to the bottom of the conduction bands at a point near k = (0.42, 0, 0.42) in the other. The least direct gap within one spin lies at a point near k = (0.84, 0.14, −0.14). Here k is in the reciprocal axes of the conventional cell."]}, "run_times": {"relaxation_and_ground_state": ["The learned potential PET-OMat, first guess at the structure, which DFT may not use (8 atoms): 11 s on 4 vCPUs (AMD EPYC).", "r²SCAN+U+rVV10 single point, 7 runs (8 atoms): from 9 s (60 k-points, light settings) to 17 s (60 k-points, spin-polarised, light settings) on 4 vCPUs (Intel Xeon), summing to 93 s.", "r²SCAN+U+rVV10 single point, 18 runs (spin-polarised, light settings): from 5 s (16 atoms, 40 k-points) to 21 s (32 atoms, 24 k-points) on 16 vCPUs (Intel Xeon), summing to 3.1 min.", "r²SCAN+U+rVV10 relaxation, 6 runs (spin-polarised): from 9 s (8 atoms, 60 k-points, 2 steps) to 51 s (32 atoms, 60 k-points, 2 steps) on 16 vCPUs (Intel Xeon), summing to 2.1 min.", "r²SCAN+U+rVV10 single point with band energies, 3 runs (8 atoms, 240 k-points, spin-polarised): from 8 s (bands at 30 k-points) to 20 s (bands at 111 k-points) on 16 vCPUs (Intel Xeon), summing to 41 s.", "Together these used 1.7 vCPU-hours."]}}